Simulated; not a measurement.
{"formula": "InSbSe2", "space_group": "R-3m", "property": "pair of antisites", "of": {"defect": "In and Sb on each other's sites", "charge": 0}, "method": {"name": "r²SCAN+rVV10 supercell, relaxed in a fixed cell", "program": "dft", "known_error": "It wasn't checked against measurement; in our tests larger cells changed it by up to 0.52 eV, and may change it by more where the two atoms aren't neighbours or leave their sites."}, "notes": ["Two nearby atoms of unlike elements, from among In and Sb, were exchanged in a supercell of 48 atoms that repeats every 11.2 Å, and all atoms were relaxed in the fixed cell.", "The values leave out spin–orbit coupling."], "caution": "Some of these results are doubtful; see the notes after them.", "structure": {"cell": {"a": 4.182, "c": 21.112}, "sites": [["In", "3a", 0, 0, 0], ["Sb", "3b", 0, 0, 0.5], ["Se", "6c", 0, 0, 0.2445]], "relaxed_in": "r²SCAN+rVV10", "starting_structure": "a calculated one from the Alexandria database"}, "values": {"energy_to_exchange_two_nearby_atoms_eV": 0.58}, "ground_state": {"method": "r²SCAN+rVV10", "program": "dft", "energy_above_hull_meV_per_atom": 162, "magnetic_order": "none"}, "notes_on_the_results": {"notes": ["The pair is In–Sb (4.27 Å), whose exchange takes 0.58 eV.", "The mean distance to the atoms that were nearest to each site goes from 3.06 to 2.96 Å with Sb on In's site (6 Se, which end at 2.82 to 3.12 Å) and from 2.92 to 3.00 Å with In on Sb's site (6 Se).", "One Se lies 6.6 Å away, about as far as the supercell reaches, yet its bond to one Sb, which is 6.0 Å from the defect, goes from 2.92 to 2.74 Å. So the distortion may be that of the defect and its copies together, and a lone one's may differ. A learned potential (PET-OMat) gave DFT its first guess, and found no other low minimum by pushing the atoms around this pair, leaving aside any in which it goes back."]}, "run_times": {"this_property": ["The learned potential PET-OMat, relaxations of a supercell with an antisite pair (48 atoms, 1 defect position): 19 s on 16 vCPUs (AMD EPYC).", "r²SCAN+rVV10 relaxation in a fixed cell, 2 runs (48 atoms, 16 k-points): 87 s (5 steps) and 2.2 min (7 steps) on 16 vCPUs (Intel Xeon).", "r²SCAN+rVV10 single point, 2 runs (4 atoms): 10 s (192 k-points) and 53 s (1,440 k-points) on 4 vCPUs (Intel Xeon).", "r²SCAN+rVV10 single point (48 atoms, 120 k-points): 4.0 min on 16 vCPUs (Intel Xeon).", "Together these used 2.2 vCPU-hours.", "Its runs, timed or not, include those on the perfect crystal."]}}